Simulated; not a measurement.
{"formula": "KBaPO4", "space_group": "Pnma", "property": "spin–orbit splittings at the band edges", "method": {"name": "r²SCAN with spin–orbit coupling", "program": "dft", "known_error": "In our tests on 11 semiconductors with no atom heavier than tellurium, r²SCAN's split-off energies were typically 5% under the measured ones (in Carrier and Wei, arXiv:cond-mat/0403409), while its gaps are usually too narrow, and its spin splittings have had only one test against measurement (Sakano et al., arXiv:1205.3005)."}, "notes": ["The bands, and so the gap, were made self-consistent with spin–orbit coupling, with no atom moved.", "The crystal has an inversion, which with time reversal keeps every level twofold, so no band's spins are split.", "Coordinates of k are in the reciprocal axes of the conventional cell.", "The remaining notes are on the crystal's structure and ground state.", "The gap in r²SCAN is typically 20 to 30% too narrow, by our tests."], "values": {"r²SCAN_gap_without_the_coupling_eV": 5.91, "r²SCAN_gap_with_the_coupling_eV": 5.91, "valence_top_at": "near k = (0.17, 0, 0)", "conduction_bottom_at": "Γ", "valence_spin_splitting_meV": 0, "valence_spin_splitting_coefficient_α_eV_Å": 0, "conduction_spin_splitting_meV": 0, "conduction_spin_splitting_coefficient_α_eV_Å": 0}, "structure": {"cell": {"a": 7.713, "b": 5.661, "c": 10.004}, "sites": [["K", "4c", 0.1606, 0.25, 0.0853], ["Ba", "4c", 0.4902, 0.25, 0.8062], ["P", "4c", 0.2362, 0.25, 0.4178], ["O", "4c", 0.0354, 0.25, 0.4152], ["O", "4c", 0.3016, 0.25, 0.5645], ["O", "8d", 0.1966, 0.5261, 0.8467]], "relaxed_in": "r²SCAN", "starting_structure": "a measured one from the Crystallography Open Database"}, "ground_state": {"method": "r²SCAN", "program": "dft", "energy_above_hull_meV_per_atom": 0, "magnetic_order": "none"}, "notes_on_the_results": {"notes": ["Without the coupling, neither edge is a threefold level that lies clear of the other bands, so no split-off energy is given."]}, "run_times": {"this_property": ["r²SCAN+SOC single point with band energies (28 atoms, 24 k-points, with a search for the band edges over many further k-points): 35 s on 16 vCPUs (AMD EPYC)."]}}